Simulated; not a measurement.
{"formula": "Rb2CuNiCl6", "space_group": "I4/mmm", "property": "Bader charges", "method": {"name": "r²SCAN+U (U = 3 eV on Cu and 2.4 eV on Ni), with Bader's analysis of the density", "program": "our DFT code", "known_error": "In our tests on over 100 crystals, our DFT code's and VASP's mean charges of an element differed by 0.01 e in the median, and by about 0.3 e at most, in perchlorates, where our DFT code's match a calculation with all the electrons."}, "notes": ["Sites are numbered by element in the order of the structure's list, and are given only where an element's atoms differ by 0.05 e or more.", "A Bader charge is not an oxidation state: in a salt it's usually smaller, and in an alloy it also counts how the atoms share the space.", "Our own script averages the atoms' charges, and gives any maximum of the density on a bond between two like atoms of a non-metal or metalloid to those atoms.", "The remaining notes are on the crystal's structure and ground state.", "In our tests on five chlorides and bromides, the gap in r²SCAN with a U was up to 1.5 eV too narrow.", "r²SCAN+U can choose the wrong magnetic order, or give one to a crystal that really has none.", "Where Cu is beyond divalent, the gap and the moments can be false: r²SCAN with a U gave both to LaCuO₃, whose films are paramagnetic metals (Wang et al., arXiv:2504.07369, 2025)."], "caution": "The crystal's structure or ground state is in some doubt; see the notes after the results.", "values": {"mean_charges_e": {"Rb": 0.88, "Cu": 1.0, "Ni": 1.18, "Cl": -0.66}, "charges_of_unlike_sites_e": {"Cl1": -0.69, "Cl2": -0.64}, "mean_basin_volumes_Å3": {"Rb": 26.3, "Cu": 11.2, "Ni": 10.4, "Cl": 27.5}}, "structure": {"cell": {"a": 6.799, "c": 10.349}, "sites": [["Rb", "4d", 0, 0.5, 0.25], ["Cu", "2a", 0, 0, 0], ["Ni", "2b", 0, 0, 0.5], ["Cl", "4e", 0, 0, 0.2779], ["Cl", "8h", 0.2402, 0.2402, 0]], "relaxed_in": "r²SCAN+U (U = 3 eV on Cu and 2.4 eV on Ni)", "starting_structure": "a calculated one from the Alexandria database"}, "ground_state": {"method": "r²SCAN+U", "program": "our DFT code", "energy_above_hull_meV_per_atom": 35, "magnetic_order": "antiferromagnetic"}, "notes_on_the_results": {"notes": ["The remaining notes are on the crystal's structure and ground state.", "The crystal's relaxation moved far from the starting structure.", "Against the structure on which the magnetic orders were first compared, the lowest one's relaxation strains the crystal by up to 4.5% and shifts atoms by up to 0.19 Å."]}, "run_times": {"this_property": ["Our DFT code, r²SCAN+U single point with Bader charges (20 atoms, 192 k-points, spin-polarised): 55 s on 16 vCPUs (Intel Xeon)."]}}